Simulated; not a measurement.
{"material": "amorphous LuYO₃ on 4H-SiC", "family": "amorphous insulators on GaN and silicon carbide", "design": {"channel": "4H-SiC", "host": "Y", "guest": "Lu", "share": 0.5, "nitrogen": 0}, "what": "one periodic stack of amorphous LuYO₃ and 4H-SiC(0001), with two interfaces", "formula": "Lu18Y18C120H24O66Si120", "method": "Quenched from the melt with the learned potential PET-MAD, and partly relaxed in r²SCAN with the channel's inner planes held. The barriers use this stack's line-up, HSE06 edges for the channel, and dielectric-dependent PBE0 edges for the vibrating glass. The channel is two mirrored halves, whose backs are capped with hydrogen and face each other across a gap.", "check_against_measurements": {"summary": "Barriers for holes were compared with 18 photoemission values from three groups, mostly of simple oxides on GaN. A change of insulator within one group's values was 0.63 eV off, against 1.03 eV for predicting no change, but among the metal oxides alone it was hardly better than predicting no change. Barriers for electrons failed the same check (1.6 eV off, no better than no change), and oxynitrides, the interface's own dipole and the other properties are unchecked.", "properties": {"barrier for holes": {"bar": "missed, with an error in a change of 0.63 eV, where 0.5 was allowed and predicting no change gives 1.03", "least_change_taken_as_resolved": "0.65 eV"}}, "failed": {"barrier for electrons": "an error in a change of 1.63 eV, against a bar of 0.50 and 1.60 for predicting no change"}}, "known_limit": "Against 12 measured cases on GaN and SiC, ten of this method's conduction edges were within about 0.8 eV, as often high as low. MgO's was about 3 eV too low, and that of an oxide of Al and Ti 1.5 eV too high. So a change in the barrier for electrons between insulators was no better than predicting none.", "caveats": ["By our own rule, a cell is partly crystallised if its cations' strongest Bragg peak is over half a perfect crystal's. Glassy ones have 0.15 to 0.4 of it, and some lie between.", "The hybrid's gaps of these glasses can miss those of real films by about 2 eV either way. Silica's is 9.9 eV against a measured 8.9 (Afanas'ev and Stesmans, 2000), and MgO's barriers on GaN are 2.3 eV for holes and 0.1 for electrons, against a measured 1.2 and 2.8 (Supardan and colleagues, 2019)."], "quench_ps": 13.8, "partly_crystallised": false, "strongest_bragg_peak_of_the_cations": 0.325, "barriers_ev": {"electrons": 0.017, "holes": 2.51}, "r2scan_gap_at_one_k_point_ev": 1.368, "largest_force_left_ev_angstrom": 0.46, "structure_from_learned_potential": {"lattice_angstrom": [[9.228, 5.328, 0.0], [-9.228, 5.328, 0.0], [0.0, 0.0, 45.161]], "sites_fractional": [["Si", 0.9978, 0.5029, 0.6078], ["Si", 0.1642, 0.837, 0.6074], ["Si", 0.0005, 0.0077, 0.6077], ["Si", 0.165, 0.3376, 0.6068], ["Si", 0.334, 0.6702, 0.6092], ["Si", 0.3328, 0.1727, 0.6071], ["Si", 0.499, 0.5019, 0.6065], ["Si", 0.6665, 0.8441, 0.6055], ["Si", 0.4968, 0.0028, 0.6074], ["Si", 0.6633, 0.3339, 0.6068], ["Si", 0.8321, 0.6742, 0.606], ["Si", 0.8349, 0.1728, 0.607], ["C", 0.1663, 0.6696, 0.5944], ["C", 0.3312, 0.0036, 0.5936], ["C", 0.1666, 0.1716, 0.593], ["C", 0.333, 0.504, 0.5935], ["C", 0.4965, 0.8366, 0.593], ["C", 0.4998, 0.3366, 0.5924], ["C", 0.6647, 0.6723, 0.5931], ["C", 0.8351, 0.0069, 0.5925], ["C", 0.6654, 0.1683, 0.5933], ["C", 0.8312, 0.5038, 0.5937], ["C", 0.9997, 0.8388, 0.593], ["C", 0.9994, 0.3383, 0.5928], ["Si", 0.1668, 0.667, 0.5518], ["Si", 0.3329, 0.0005, 0.5514], ["Si", 0.1666, 0.1674, 0.5513], ["Si", 0.3331, 0.5009, 0.5514], ["Si", 0.4988, 0.8336, 0.5512], ["Si", 0.4999, 0.3337, 0.5509], ["Si", 0.6662, 0.6675, 0.551], ["Si", 0.834, 0.0015, 0.551], ["Si", 0.6663, 0.1666, 0.5513], ["Si", 0.8331, 0.5006, 0.5514], ["Si", 0.0002, 0.8344, 0.5512], ["Si", 0.9999, 0.3342, 0.5512], ["C", 0.1667, 0.5, 0.5372], ["C", 0.3333, 0.8333, 0.5372], ["C", 0.1667, 1.0, 0.5372], ["C", 0.3333, 0.3333, 0.5372], ["C", 0.5, 0.6667, 0.5372], ["C", 0.5, 0.1667, 0.5372], ["C", 0.6667, 0.5, 0.5372], ["C", 0.8333, 0.8333, 0.5372], ["C", 0.6667, 1.0, 0.5372], ["C", 0.8333, 0.3333, 0.5372], ["C", 0.0, 0.6667, 0.5372], ["C", 0.0, 0.1667, 0.5372], ["Si", 0.1667, 0.5, 0.4953], ["Si", 0.3333, 0.8333, 0.4953], ["Si", 0.1667, 1.0, 0.4953], ["Si", 0.3333, 0.3333, 0.4953], ["Si", 0.5, 0.6667, 0.4953], ["Si", 0.5, 0.1667, 0.4953], ["Si", 0.6667, 0.5, 0.4953], ["Si", 0.8333, 0.8333, 0.4953], ["Si", 0.6667, 1.0, 0.4953], ["Si", 0.8333, 0.3333, 0.4953], ["Si", 0.0, 0.6667, 0.4953], ["Si", 0.0, 0.1667, 0.4953], ["C", 0.1667, 0.6667, 0.4813], ["C", 0.3333, 0.0, 0.4813], ["C", 0.1667, 0.1667, 0.4813], ["C", 0.3333, 0.5, 0.4813], ["C", 0.5, 0.8333, 0.4813], ["C", 0.5, 0.3333, 0.4813], ["C", 0.6667, 0.6667, 0.4813], ["C", 0.8333, 0.0, 0.4813], ["C", 0.6667, 0.1667, 0.4813], ["C", 0.8333, 0.5, 0.4813], ["C", 0.0, 0.8333, 0.4813], ["C", 0.0, 0.3333, 0.4813], ["Si", 0.1667, 0.6667, 0.4395], ["Si", 0.3333, 0.0, 0.4395], ["Si", 0.1667, 0.1667, 0.4395], ["Si", 0.3333, 0.5, 0.4395], ["Si", 0.5, 0.8333, 0.4395], ["Si", 0.5, 0.3333, 0.4395], ["Si", 0.6667, 0.6667, 0.4395], ["Si", 0.8333, 0.0, 0.4395], ["Si", 0.6667, 0.1667, 0.4395], ["Si", 0.8333, 0.5, 0.4395], ["Si", 0.0, 0.8333, 0.4395], ["Si", 0.0, 0.3333, 0.4395], ["C", 1.0, 0.5, 0.4257], ["C", 0.1667, 0.8333, 0.4257], ["C", 0.0, 0.0, 0.4257], ["C", 0.1667, 0.3333, 0.4257], ["C", 0.3333, 0.6667, 0.4257], ["C", 0.3333, 0.1667, 0.4257], ["C", 0.5, 0.5, 0.4257], ["C", 0.6667, 0.8333, 0.4257], ["C", 0.5, 1.0, 0.4257], ["C", 0.6667, 0.3333, 0.4257], ["C", 0.8333, 0.6667, 0.4257], ["C", 0.8333, 0.1667, 0.4257], ["Si", 1.0, 0.5, 0.3838], ["Si", 0.1667, 0.8333, 0.3838], ["Si", 0.0, 0.0, 0.3838], ["Si", 0.1667, 0.3333, 0.3838], ["Si", 0.3333, 0.6667, 0.3838], ["Si", 0.3333, 0.1667, 0.3838], ["Si", 0.5, 0.5, 0.3838], ["Si", 0.6667, 0.8333, 0.3838], ["Si", 0.5, 1.0, 0.3838], ["Si", 0.6667, 0.3333, 0.3838], ["Si", 0.8333, 0.6667, 0.3838], ["Si", 0.8333, 0.1667, 0.3838], ["C", 0.1667, 0.6667, 0.3698], ["C", 0.3333, 0.0, 0.3698], ["C", 0.1667, 0.1667, 0.3698], ["C", 0.3333, 0.5, 0.3698], ["C", 0.5, 0.8333, 0.3698], ["C", 0.5, 0.3333, 0.3698], ["C", 0.6667, 0.6667, 0.3698], ["C", 0.8333, 0.0, 0.3698], ["C", 0.6667, 0.1667, 0.3698], ["C", 0.8333, 0.5, 0.3698], ["C", 0.0, 0.8333, 0.3698], ["C", 0.0, 0.3333, 0.3698], ["H", 0.1667, 0.6667, 0.3461], ["H", 0.3333, 0.0, 0.3461], ["H", 0.1667, 0.1667, 0.3461], ["H", 0.3333, 0.5, 0.3461], ["H", 0.5, 0.8333, 0.3461], ["H", 0.5, 0.3333, 0.3461], ["H", 0.6667, 0.6667, 0.3461], ["H", 0.8333, 0.0, 0.3461], ["H", 0.6667, 0.1667, 0.3461], ["H", 0.8333, 0.5, 0.3461], ["H", 0.0, 0.8333, 0.3461], ["H", 0.0, 0.3333, 0.3461], ["Si", 0.0015, 0.5011, 0.9997], ["Si", 0.1683, 0.8287, 0.9996], ["Si", 0.003, 0.0006, 0.0082], ["Si", 0.1679, 0.3354, 0.9995], ["Si", 0.3357, 0.6608, 0.9995], ["Si", 0.335, 0.1653, 0.9988], ["Si", 0.5029, 0.497, 0.0006], ["Si", 0.6722, 0.8338, 0.9981], ["Si", 0.4999, 0.0007, 0.9988], ["Si", 0.6673, 0.3348, 1.0], ["Si", 0.8302, 0.6654, 0.9991], ["Si", 0.8343, 0.1703, 0.9981], ["C", 0.1699, 0.665, 0.0138], ["C", 0.3328, 0.9978, 0.0134], ["C", 0.1693, 0.1688, 0.0138], ["C", 0.3342, 0.4969, 0.0145], ["C", 0.5029, 0.8332, 0.0122], ["C", 0.4992, 0.3296, 0.0146], ["C", 0.6679, 0.6683, 0.014], ["C", 0.8355, 0.0026, 0.0131], ["C", 0.6675, 0.1654, 0.0134], ["C", 0.8353, 0.5022, 0.0139], ["C", 0.0015, 0.832, 0.0137], ["C", 0.0002, 0.3331, 0.0134], ["Si", 0.1677, 0.6663, 0.0556], ["Si", 0.334, 0.9998, 0.0553], ["Si", 0.1682, 0.1682, 0.0564], ["Si", 0.3333, 0.4998, 0.0558], ["Si", 0.5003, 0.833, 0.0548], ["Si", 0.4999, 0.3324, 0.0557], ["Si", 0.6664, 0.6667, 0.0555], ["Si", 0.8326, 0.0005, 0.0561], ["Si", 0.6668, 0.1666, 0.0552], ["Si", 0.8333, 0.5002, 0.0555], ["Si", 0.0002, 0.8322, 0.0564], ["Si", 0.9997, 0.3337, 0.0553], ["C", 0.1667, 0.5, 0.0696], ["C", 0.3333, 0.8333, 0.0696], ["C", 0.1667, 1.0, 0.0696], ["C", 0.3333, 0.3333, 0.0696], ["C", 0.5, 0.6667, 0.0696], ["C", 0.5, 0.1667, 0.0696], ["C", 0.6667, 0.5, 0.0696], ["C", 0.8333, 0.8333, 0.0696], ["C", 0.6667, 1.0, 0.0696], ["C", 0.8333, 0.3333, 0.0696], ["C", 0.0, 0.6667, 0.0696], ["C", 0.0, 0.1667, 0.0696], ["Si", 0.1667, 0.5, 0.1115], ["Si", 0.3333, 0.8333, 0.1115], ["Si", 0.1667, 1.0, 0.1115], ["Si", 0.3333, 0.3333, 0.1115], ["Si", 0.5, 0.6667, 0.1115], ["Si", 0.5, 0.1667, 0.1115], ["Si", 0.6667, 0.5, 0.1115], ["Si", 0.8333, 0.8333, 0.1115], ["Si", 0.6667, 1.0, 0.1115], ["Si", 0.8333, 0.3333, 0.1115], ["Si", 0.0, 0.6667, 0.1115], ["Si", 0.0, 0.1667, 0.1115], ["C", 0.1667, 0.6667, 0.1255], ["C", 0.3333, 0.0, 0.1255], ["C", 0.1667, 0.1667, 0.1255], ["C", 0.3333, 0.5, 0.1255], ["C", 0.5, 0.8333, 0.1255], ["C", 0.5, 0.3333, 0.1255], ["C", 0.6667, 0.6667, 0.1255], ["C", 0.8333, 0.0, 0.1255], ["C", 0.6667, 0.1667, 0.1255], ["C", 0.8333, 0.5, 0.1255], ["C", 0.0, 0.8333, 0.1255], ["C", 0.0, 0.3333, 0.1255], ["Si", 0.1667, 0.6667, 0.1673], ["Si", 0.3333, 0.0, 0.1673], ["Si", 0.1667, 0.1667, 0.1673], ["Si", 0.3333, 0.5, 0.1673], ["Si", 0.5, 0.8333, 0.1673], ["Si", 0.5, 0.3333, 0.1673], ["Si", 0.6667, 0.6667, 0.1673], ["Si", 0.8333, 0.0, 0.1673], ["Si", 0.6667, 0.1667, 0.1673], ["Si", 0.8333, 0.5, 0.1673], ["Si", 0.0, 0.8333, 0.1673], ["Si", 0.0, 0.3333, 0.1673], ["C", 1.0, 0.5, 0.1811], ["C", 0.1667, 0.8333, 0.1811], ["C", 0.0, 0.0, 0.1811], ["C", 0.1667, 0.3333, 0.1811], ["C", 0.3333, 0.6667, 0.1811], ["C", 0.3333, 0.1667, 0.1811], ["C", 0.5, 0.5, 0.1811], ["C", 0.6667, 0.8333, 0.1811], ["C", 0.5, 1.0, 0.1811], ["C", 0.6667, 0.3333, 0.1811], ["C", 0.8333, 0.6667, 0.1811], ["C", 0.8333, 0.1667, 0.1811], ["Si", 1.0, 0.5, 0.223], ["Si", 0.1667, 0.8333, 0.223], ["Si", 0.0, 0.0, 0.223], ["Si", 0.1667, 0.3333, 0.223], ["Si", 0.3333, 0.6667, 0.223], ["Si", 0.3333, 0.1667, 0.223], ["Si", 0.5, 0.5, 0.223], ["Si", 0.6667, 0.8333, 0.223], ["Si", 0.5, 1.0, 0.223], ["Si", 0.6667, 0.3333, 0.223], ["Si", 0.8333, 0.6667, 0.223], ["Si", 0.8333, 0.1667, 0.223], ["C", 0.1667, 0.6667, 0.237], ["C", 0.3333, 0.0, 0.237], ["C", 0.1667, 0.1667, 0.237], ["C", 0.3333, 0.5, 0.237], ["C", 0.5, 0.8333, 0.237], ["C", 0.5, 0.3333, 0.237], ["C", 0.6667, 0.6667, 0.237], ["C", 0.8333, 0.0, 0.237], ["C", 0.6667, 0.1667, 0.237], ["C", 0.8333, 0.5, 0.237], ["C", 0.0, 0.8333, 0.237], ["C", 0.0, 0.3333, 0.237], ["H", 0.1667, 0.6667, 0.2607], ["H", 0.3333, 0.0, 0.2607], ["H", 0.1667, 0.1667, 0.2607], ["H", 0.3333, 0.5, 0.2607], ["H", 0.5, 0.8333, 0.2607], ["H", 0.5, 0.3333, 0.2607], ["H", 0.6667, 0.6667, 0.2607], ["H", 0.8333, 0.0, 0.2607], ["H", 0.6667, 0.1667, 0.2607], ["H", 0.8333, 0.5, 0.2607], ["H", 0.0, 0.8333, 0.2607], ["H", 0.0, 0.3333, 0.2607], ["O", 0.2969, 0.7187, 0.7285], ["Y", 0.9993, 0.8587, 0.6735], ["Y", 0.2721, 0.9857, 0.9313], ["O", 0.2966, 0.9219, 0.8513], ["Lu", 0.0028, 0.3377, 0.6753], ["Lu", 0.5152, 0.9648, 0.8732], ["O", 0.6932, 0.8545, 0.9623], ["Lu", 0.0657, 0.6573, 0.7393], ["O", 0.1553, 0.8119, 0.9638], ["O", 0.455, 0.9104, 0.7952], ["O", 0.6039, 0.6137, 0.813], ["Lu", 0.4885, 0.1783, 0.6758], ["O", 0.1987, 0.4761, 0.9037], ["O", 0.8163, 0.5563, 0.7569], ["O", 0.661, 0.0013, 0.9092], ["O", 0.0022, 0.0128, 0.6435], ["O", 0.348, 0.8309, 0.9071], ["O", 0.1529, 0.3041, 0.8132], ["O", 0.6646, 0.1209, 0.7578], ["O", 0.656, 0.3258, 0.6432], ["Y", 0.2437, 0.164, 0.7441], ["O", 0.3159, 0.1516, 0.9634], ["O", 0.2847, 0.9953, 0.762], ["Y", 0.0494, 0.4455, 0.802], ["O", 0.4846, 0.9972, 0.6998], ["O", 0.1611, 0.3403, 0.6431], ["O", 0.3411, 0.6769, 0.6456], ["Y", 0.9661, 0.6462, 0.9336], ["O", 0.7887, 0.5834, 0.8534], ["Lu", 0.3637, 0.4842, 0.9354], ["O", 0.1255, 0.8172, 0.7047], ["O", 0.9945, 0.1782, 0.9027], ["Lu", 0.5956, 0.819, 0.8049], ["O", 0.3201, 0.1828, 0.7008], ["O", 0.8355, 0.6776, 0.9638], ["O", 0.9864, 0.4948, 0.6442], ["O", 0.02, 0.0711, 0.7609], ["O", 0.4638, 0.5464, 0.7043], ["Lu", 0.6036, 0.6477, 0.8668], ["Y", 0.6252, 0.6918, 0.6715], ["Y", 0.8093, 0.502, 0.6722], ["O", 0.4553, 0.1344, 0.9023], ["O", 0.4923, 0.0044, 0.6442], ["Y", 0.3798, 0.1679, 0.8595], ["O", 0.7096, 0.8858, 0.7019], ["O", 0.8068, 0.8391, 0.8767], ["O", 0.8361, 0.1743, 0.9617], ["O", 0.638, 0.1834, 0.8544], ["O", 0.4926, 0.0007, 0.9622], ["O", 0.0647, 0.4586, 0.8511], ["Lu", 0.4393, 0.9422, 0.7462], ["O", 0.1585, 0.838, 0.6441], ["O", 0.0619, 0.45, 0.7543], ["Y", 0.6528, 0.1979, 0.9308], ["O", 0.044, 0.8977, 0.9144], ["Y", 0.1456, 0.3039, 0.8667], ["Lu", 0.5051, 0.823, 0.9367], ["O", 0.4487, 0.2201, 0.8117], ["Y", 0.8389, 0.621, 0.8054], ["Lu", 0.6829, 0.0261, 0.6737], ["O", 0.6526, 0.7852, 0.7604], ["Lu", 0.0087, 0.3407, 0.9329], ["Y", 0.2963, 0.8058, 0.6774], ["Lu", 0.2346, 0.8878, 0.8052], ["Y", 0.6324, 0.1674, 0.8065], ["O", 0.7879, 0.0255, 0.8067], ["Lu", 0.276, 0.505, 0.734], ["O", 0.3435, 0.6463, 0.9633], ["O", 0.4997, 0.4993, 0.6429], ["Lu", 0.3218, 0.3505, 0.6731], ["O", 0.9631, 0.4939, 0.7034], ["O", 0.0924, 0.671, 0.7925], ["O", 0.497, 0.7719, 0.8509], ["O", 0.8287, 0.6839, 0.6428], ["O", 0.3918, 0.3925, 0.86], ["O", 0.1384, 0.091, 0.8539], ["O", 0.3779, 0.4025, 0.76], ["Y", 0.7973, 0.3354, 0.7351], ["O", 0.1685, 0.3372, 0.9634], ["Y", 0.4043, 0.3987, 0.8089], ["Y", 0.6424, 0.5942, 0.7378], ["O", 0.0069, 0.5049, 0.9636], ["Lu", 0.004, 0.0611, 0.8089], ["Y", 0.8532, 0.9606, 0.9175], ["Y", 0.8007, 0.0112, 0.743], ["O", 0.0017, 0.8548, 0.8158], ["O", 0.8407, 0.1805, 0.6434], ["O", 0.0345, 0.6612, 0.8851], ["O", 0.7896, 0.6741, 0.6987], ["O", 0.8482, 0.3865, 0.9107], ["O", 0.6678, 0.864, 0.6414], ["Lu", 0.2246, 0.6569, 0.8772], ["O", 0.1652, 0.3406, 0.7042], ["O", 0.5178, 0.6574, 0.9092], ["O", 0.8256, 0.3912, 0.8101], ["O", 0.3416, 0.1883, 0.6431], ["Lu", 0.8488, 0.4256, 0.8642], ["O", 0.647, 0.3484, 0.7047], ["Lu", 0.0042, 0.8408, 0.8673], ["O", 0.6674, 0.3363, 0.9648], ["O", 0.8345, 0.1848, 0.7061], ["O", 0.5067, 0.4913, 0.9656]]}, "structure_after_r2scan": {"lattice_angstrom": [[9.228, 5.328, 0.0], [-9.228, 5.328, 0.0], [0.0, 0.0, 45.161]], "sites_fractional": [["Si", 0.9984, 0.5013, 0.6075], ["Si", 0.1632, 0.8354, 0.6081], ["Si", 0.001, 0.0054, 0.6076], ["Si", 0.1659, 0.3355, 0.6061], ["Si", 0.3328, 0.6684, 0.6087], ["Si", 0.3341, 0.1696, 0.6069], ["Si", 0.4983, 0.4993, 0.6064], ["Si", 0.665, 0.8383, 0.6054], ["Si", 0.4979, 0.0009, 0.6072], ["Si", 0.6631, 0.3321, 0.6071], ["Si", 0.8317, 0.6718, 0.6067], ["Si", 0.8341, 0.1701, 0.6062], ["C", 0.1657, 0.6687, 0.5943], ["C", 0.3314, 0.0008, 0.5937], ["C", 0.1676, 0.1694, 0.5929], ["C", 0.3333, 0.5027, 0.5933], ["C", 0.497, 0.8348, 0.593], ["C", 0.5001, 0.3349, 0.5925], ["C", 0.6646, 0.6689, 0.5931], ["C", 0.8339, 0.0033, 0.5927], ["C", 0.6654, 0.1673, 0.5931], ["C", 0.8311, 0.5022, 0.5941], ["C", 0.9988, 0.8363, 0.5933], ["C", 0.9997, 0.3362, 0.5927], ["Si", 0.1666, 0.667, 0.5519], ["Si", 0.3327, 0.9998, 0.5516], ["Si", 0.1668, 0.1669, 0.5512], ["Si", 0.3333, 0.5007, 0.5514], ["Si", 0.4988, 0.8333, 0.5512], ["Si", 0.4999, 0.3335, 0.551], ["Si", 0.6662, 0.6669, 0.5511], ["Si", 0.8337, 0.0008, 0.5511], ["Si", 0.6661, 0.1665, 0.5512], ["Si", 0.8329, 0.5004, 0.5516], ["Si", 0.9999, 0.8338, 0.5514], ["Si", 1.0, 0.3339, 0.551], ["C", 0.1667, 0.5, 0.5372], ["C", 0.3333, 0.8333, 0.5372], ["C", 0.1667, 1.0, 0.5372], ["C", 0.3333, 0.3333, 0.5372], ["C", 0.5, 0.6667, 0.5372], ["C", 0.5, 0.1667, 0.5372], ["C", 0.6667, 0.5, 0.5372], ["C", 0.8333, 0.8333, 0.5372], ["C", 0.6667, 1.0, 0.5372], ["C", 0.8333, 0.3333, 0.5372], ["C", 0.0, 0.6667, 0.5372], ["C", 0.0, 0.1667, 0.5372], ["Si", 0.1667, 0.5, 0.4953], ["Si", 0.3333, 0.8333, 0.4953], ["Si", 0.1667, 1.0, 0.4953], ["Si", 0.3333, 0.3333, 0.4953], ["Si", 0.5, 0.6667, 0.4953], ["Si", 0.5, 0.1667, 0.4953], ["Si", 0.6667, 0.5, 0.4953], ["Si", 0.8333, 0.8333, 0.4953], ["Si", 0.6667, 1.0, 0.4953], ["Si", 0.8333, 0.3333, 0.4953], ["Si", 0.0, 0.6667, 0.4953], ["Si", 0.0, 0.1667, 0.4953], ["C", 0.1667, 0.6667, 0.4813], ["C", 0.3333, 0.0, 0.4813], ["C", 0.1667, 0.1667, 0.4813], ["C", 0.3333, 0.5, 0.4813], ["C", 0.5, 0.8333, 0.4813], ["C", 0.5, 0.3333, 0.4813], ["C", 0.6667, 0.6667, 0.4813], ["C", 0.8333, 0.0, 0.4813], ["C", 0.6667, 0.1667, 0.4813], ["C", 0.8333, 0.5, 0.4813], ["C", 0.0, 0.8333, 0.4813], ["C", 0.0, 0.3333, 0.4813], ["Si", 0.1667, 0.6667, 0.4395], ["Si", 0.3333, 0.0, 0.4395], ["Si", 0.1667, 0.1667, 0.4395], ["Si", 0.3333, 0.5, 0.4395], ["Si", 0.5, 0.8333, 0.4395], ["Si", 0.5, 0.3333, 0.4395], ["Si", 0.6667, 0.6667, 0.4395], ["Si", 0.8333, 0.0, 0.4395], ["Si", 0.6667, 0.1667, 0.4395], ["Si", 0.8333, 0.5, 0.4395], ["Si", 0.0, 0.8333, 0.4395], ["Si", 0.0, 0.3333, 0.4395], ["C", 1.0, 0.5, 0.4257], ["C", 0.1667, 0.8333, 0.4257], ["C", 0.0, 0.0, 0.4257], ["C", 0.1667, 0.3333, 0.4257], ["C", 0.3333, 0.6667, 0.4257], ["C", 0.3333, 0.1667, 0.4257], ["C", 0.5, 0.5, 0.4257], ["C", 0.6667, 0.8333, 0.4257], ["C", 0.5, 1.0, 0.4257], ["C", 0.6667, 0.3333, 0.4257], ["C", 0.8333, 0.6667, 0.4257], ["C", 0.8333, 0.1667, 0.4257], ["Si", 1.0, 0.5, 0.3838], ["Si", 0.1667, 0.8333, 0.3838], ["Si", 0.0, 0.0, 0.3838], ["Si", 0.1667, 0.3333, 0.3838], ["Si", 0.3333, 0.6667, 0.3838], ["Si", 0.3333, 0.1667, 0.3838], ["Si", 0.5, 0.5, 0.3838], ["Si", 0.6667, 0.8333, 0.3838], ["Si", 0.5, 1.0, 0.3838], ["Si", 0.6667, 0.3333, 0.3838], ["Si", 0.8333, 0.6667, 0.3838], ["Si", 0.8333, 0.1667, 0.3838], ["C", 0.1667, 0.6667, 0.3698], ["C", 0.3333, 0.0, 0.3698], ["C", 0.1667, 0.1667, 0.3698], ["C", 0.3333, 0.5, 0.3698], ["C", 0.5, 0.8333, 0.3698], ["C", 0.5, 0.3333, 0.3698], ["C", 0.6667, 0.6667, 0.3698], ["C", 0.8333, 0.0, 0.3698], ["C", 0.6667, 0.1667, 0.3698], ["C", 0.8333, 0.5, 0.3698], ["C", 0.0, 0.8333, 0.3698], ["C", 0.0, 0.3333, 0.3698], ["H", 0.1667, 0.6667, 0.3461], ["H", 0.3333, 0.0, 0.3461], ["H", 0.1667, 0.1667, 0.3461], ["H", 0.3333, 0.5, 0.3461], ["H", 0.5, 0.8333, 0.3461], ["H", 0.5, 0.3333, 0.3461], ["H", 0.6667, 0.6667, 0.3461], ["H", 0.8333, 0.0, 0.3461], ["H", 0.6667, 0.1667, 0.3461], ["H", 0.8333, 0.5, 0.3461], ["H", 0.0, 0.8333, 0.3461], ["H", 0.0, 0.3333, 0.3461], ["Si", 0.0005, 0.4985, 0.9991], ["Si", 0.1672, 0.8265, 1.0], ["Si", 0.002, 0.9987, 0.0079], ["Si", 0.1661, 0.3325, 0.9999], ["Si", 0.3345, 0.6585, 0.9996], ["Si", 0.334, 0.164, 0.9985], ["Si", 0.5033, 0.4956, 0.0008], ["Si", 0.6718, 0.8319, 0.9983], ["Si", 0.4983, 0.9973, 0.9988], ["Si", 0.666, 0.3321, 0.9991], ["Si", 0.8298, 0.6646, 0.9989], ["Si", 0.8333, 0.1673, 0.9981], ["C", 0.1686, 0.6624, 0.0137], ["C", 0.3322, 0.9965, 0.0132], ["C", 0.1684, 0.1666, 0.0137], ["C", 0.3338, 0.495, 0.0144], ["C", 0.502, 0.8311, 0.0122], ["C", 0.4992, 0.3281, 0.0143], ["C", 0.6677, 0.6667, 0.014], ["C", 0.8348, 0.0007, 0.0132], ["C", 0.6663, 0.1634, 0.0129], ["C", 0.8343, 0.5001, 0.0132], ["C", 0.0007, 0.8304, 0.0138], ["C", 0.9989, 0.3313, 0.0133], ["Si", 0.1674, 0.6657, 0.0554], ["Si", 0.3339, 0.9996, 0.0552], ["Si", 0.1678, 0.1676, 0.0564], ["Si", 0.3332, 0.4993, 0.0557], ["Si", 0.5001, 0.8325, 0.0548], ["Si", 0.5, 0.3318, 0.0555], ["Si", 0.6664, 0.6663, 0.0555], ["Si", 0.8328, 0.0003, 0.0562], ["Si", 0.6665, 0.1663, 0.055], ["Si", 0.8329, 0.4997, 0.0551], ["Si", 1.0, 0.8321, 0.0564], ["Si", 0.9994, 0.3334, 0.0553], ["C", 0.1667, 0.5, 0.0696], ["C", 0.3333, 0.8333, 0.0696], ["C", 0.1667, 1.0, 0.0696], ["C", 0.3333, 0.3333, 0.0696], ["C", 0.5, 0.6667, 0.0696], ["C", 0.5, 0.1667, 0.0696], ["C", 0.6667, 0.5, 0.0696], ["C", 0.8333, 0.8333, 0.0696], ["C", 0.6667, 1.0, 0.0696], ["C", 0.8333, 0.3333, 0.0696], ["C", 0.0, 0.6667, 0.0696], ["C", 0.0, 0.1667, 0.0696], ["Si", 0.1667, 0.5, 0.1115], ["Si", 0.3333, 0.8333, 0.1115], ["Si", 0.1667, 1.0, 0.1115], ["Si", 0.3333, 0.3333, 0.1115], ["Si", 0.5, 0.6667, 0.1115], ["Si", 0.5, 0.1667, 0.1115], ["Si", 0.6667, 0.5, 0.1115], ["Si", 0.8333, 0.8333, 0.1115], ["Si", 0.6667, 1.0, 0.1115], ["Si", 0.8333, 0.3333, 0.1115], ["Si", 0.0, 0.6667, 0.1115], ["Si", 0.0, 0.1667, 0.1115], ["C", 0.1667, 0.6667, 0.1255], ["C", 0.3333, 0.0, 0.1255], ["C", 0.1667, 0.1667, 0.1255], ["C", 0.3333, 0.5, 0.1255], ["C", 0.5, 0.8333, 0.1255], ["C", 0.5, 0.3333, 0.1255], ["C", 0.6667, 0.6667, 0.1255], ["C", 0.8333, 0.0, 0.1255], ["C", 0.6667, 0.1667, 0.1255], ["C", 0.8333, 0.5, 0.1255], ["C", 0.0, 0.8333, 0.1255], ["C", 0.0, 0.3333, 0.1255], ["Si", 0.1667, 0.6667, 0.1673], ["Si", 0.3333, 0.0, 0.1673], ["Si", 0.1667, 0.1667, 0.1673], ["Si", 0.3333, 0.5, 0.1673], ["Si", 0.5, 0.8333, 0.1673], ["Si", 0.5, 0.3333, 0.1673], ["Si", 0.6667, 0.6667, 0.1673], ["Si", 0.8333, 0.0, 0.1673], ["Si", 0.6667, 0.1667, 0.1673], ["Si", 0.8333, 0.5, 0.1673], ["Si", 0.0, 0.8333, 0.1673], ["Si", 0.0, 0.3333, 0.1673], ["C", 1.0, 0.5, 0.1811], ["C", 0.1667, 0.8333, 0.1811], ["C", 0.0, 0.0, 0.1811], ["C", 0.1667, 0.3333, 0.1811], ["C", 0.3333, 0.6667, 0.1811], ["C", 0.3333, 0.1667, 0.1811], ["C", 0.5, 0.5, 0.1811], ["C", 0.6667, 0.8333, 0.1811], ["C", 0.5, 1.0, 0.1811], ["C", 0.6667, 0.3333, 0.1811], ["C", 0.8333, 0.6667, 0.1811], ["C", 0.8333, 0.1667, 0.1811], ["Si", 1.0, 0.5, 0.223], ["Si", 0.1667, 0.8333, 0.223], ["Si", 0.0, 0.0, 0.223], ["Si", 0.1667, 0.3333, 0.223], ["Si", 0.3333, 0.6667, 0.223], ["Si", 0.3333, 0.1667, 0.223], ["Si", 0.5, 0.5, 0.223], ["Si", 0.6667, 0.8333, 0.223], ["Si", 0.5, 1.0, 0.223], ["Si", 0.6667, 0.3333, 0.223], ["Si", 0.8333, 0.6667, 0.223], ["Si", 0.8333, 0.1667, 0.223], ["C", 0.1667, 0.6667, 0.237], ["C", 0.3333, 0.0, 0.237], ["C", 0.1667, 0.1667, 0.237], ["C", 0.3333, 0.5, 0.237], ["C", 0.5, 0.8333, 0.237], ["C", 0.5, 0.3333, 0.237], ["C", 0.6667, 0.6667, 0.237], ["C", 0.8333, 0.0, 0.237], ["C", 0.6667, 0.1667, 0.237], ["C", 0.8333, 0.5, 0.237], ["C", 0.0, 0.8333, 0.237], ["C", 0.0, 0.3333, 0.237], ["H", 0.1667, 0.6667, 0.2607], ["H", 0.3333, 0.0, 0.2607], ["H", 0.1667, 0.1667, 0.2607], ["H", 0.3333, 0.5, 0.2607], ["H", 0.5, 0.8333, 0.2607], ["H", 0.5, 0.3333, 0.2607], ["H", 0.6667, 0.6667, 0.2607], ["H", 0.8333, 0.0, 0.2607], ["H", 0.6667, 0.1667, 0.2607], ["H", 0.8333, 0.5, 0.2607], ["H", 0.0, 0.8333, 0.2607], ["H", 0.0, 0.3333, 0.2607], ["O", 0.2879, 0.6904, 0.7262], ["Y", 0.9803, 0.8596, 0.6759], ["Y", 0.2807, 0.9829, 0.9325], ["O", 0.2895, 0.8977, 0.8519], ["Lu", 0.004, 0.3326, 0.6734], ["Lu", 0.5145, 0.9398, 0.8712], ["O", 0.6929, 0.8517, 0.9624], ["Lu", 0.0706, 0.6486, 0.7384], ["O", 0.1546, 0.8081, 0.9641], ["O", 0.4662, 0.9014, 0.7981], ["O", 0.6164, 0.5931, 0.7945], ["Lu", 0.494, 0.1661, 0.6756], ["O", 0.1972, 0.4654, 0.9032], ["O", 0.8237, 0.5369, 0.7565], ["O", 0.6606, 0.986, 0.9077], ["O", 0.0043, 0.0111, 0.6433], ["O", 0.3463, 0.8137, 0.906], ["O", 0.1586, 0.291, 0.8132], ["O", 0.6753, 0.1111, 0.7581], ["O", 0.6562, 0.3236, 0.6437], ["Y", 0.2538, 0.1235, 0.7434], ["O", 0.3162, 0.152, 0.963], ["O", 0.2879, 0.95, 0.7604], ["Y", 0.0432, 0.4213, 0.8015], ["O", 0.4946, 0.9757, 0.6998], ["O", 0.1642, 0.3372, 0.6423], ["O", 0.3355, 0.6737, 0.6452], ["Y", 0.9705, 0.6497, 0.9342], ["O", 0.7443, 0.5379, 0.8503], ["Lu", 0.3588, 0.474, 0.937], ["O", 0.1115, 0.8064, 0.7051], ["O", 0.9992, 0.1644, 0.9034], ["Lu", 0.6059, 0.805, 0.8015], ["O", 0.3213, 0.1651, 0.7001], ["O", 0.8382, 0.6805, 0.9633], ["O", 0.9887, 0.4921, 0.6439], ["O", 0.0319, 0.0497, 0.7595], ["O", 0.4608, 0.5259, 0.7049], ["Lu", 0.6028, 0.63, 0.8698], ["Y", 0.6227, 0.6764, 0.6728], ["Y", 0.812, 0.4967, 0.6727], ["O", 0.4575, 0.1232, 0.9018], ["O", 0.499, 0.0026, 0.6441], ["Y", 0.388, 0.1573, 0.8586], ["O", 0.7838, 0.9004, 0.6968], ["O", 0.8124, 0.8166, 0.8788], ["O", 0.8342, 0.1685, 0.9615], ["O", 0.6227, 0.1582, 0.8522], ["O", 0.4883, 0.9921, 0.9617], ["O", 0.0577, 0.4398, 0.8509], ["Lu", 0.4605, 0.9008, 0.7453], ["O", 0.1556, 0.8364, 0.6446], ["O", 0.0548, 0.4212, 0.7542], ["Y", 0.6528, 0.1855, 0.9309], ["O", 0.0558, 0.8928, 0.9147], ["Y", 0.1486, 0.2914, 0.8665], ["Lu", 0.5044, 0.8136, 0.9366], ["O", 0.4348, 0.1948, 0.8089], ["Y", 0.8384, 0.6002, 0.8041], ["Lu", 0.6938, 0.014, 0.6722], ["O", 0.6037, 0.8085, 0.7532], ["Lu", 0.0055, 0.3299, 0.9323], ["Y", 0.2863, 0.7954, 0.6766], ["Lu", 0.2401, 0.8633, 0.8044], ["Y", 0.6207, 0.1493, 0.804], ["O", 0.8048, 0.9965, 0.8044], ["Lu", 0.2661, 0.4749, 0.7331], ["O", 0.3419, 0.6422, 0.9633], ["O", 0.4972, 0.4945, 0.643], ["Lu", 0.3199, 0.3344, 0.6719], ["O", 0.968, 0.4849, 0.7031], ["O", 0.0973, 0.6478, 0.7927], ["O", 0.5158, 0.7523, 0.848], ["O", 0.8256, 0.6785, 0.6439], ["O", 0.3957, 0.3821, 0.8579], ["O", 0.1452, 0.0803, 0.8538], ["O", 0.3728, 0.3669, 0.7583], ["Y", 0.8041, 0.3229, 0.7348], ["O", 0.1643, 0.3314, 0.9636], ["Y", 0.407, 0.3834, 0.8065], ["Y", 0.6247, 0.5415, 0.7388], ["O", 0.0045, 0.4995, 0.9627], ["Lu", 0.0186, 0.0452, 0.8072], ["Y", 0.8533, 0.9475, 0.9184], ["Y", 0.818, 0.0085, 0.7398], ["O", 0.0089, 0.8364, 0.8161], ["O", 0.838, 0.1758, 0.6427], ["O", 0.0158, 0.6424, 0.8835], ["O", 0.773, 0.6456, 0.7009], ["O", 0.8425, 0.3607, 0.9084], ["O", 0.6619, 0.8461, 0.6416], ["Lu", 0.2068, 0.6401, 0.8768], ["O", 0.1594, 0.3246, 0.7019], ["O", 0.5198, 0.6459, 0.9105], ["O", 0.8208, 0.3706, 0.8101], ["O", 0.348, 0.1822, 0.643], ["Lu", 0.8354, 0.4055, 0.8627], ["O", 0.6459, 0.3382, 0.7062], ["Lu", 0.0201, 0.8445, 0.8676], ["O", 0.6653, 0.3293, 0.9637], ["O", 0.8363, 0.1753, 0.705], ["O", 0.5107, 0.4918, 0.9657]]}, "definitions": "The barrier for holes is the channel's valence edge less the insulator's, and that for electrons is the insulator's conduction edge less the channel's. By our own rule, the glass's valence edge passes over one filled level for every 20 anions, which in oxides usually puts it 0.2 to 0.7 eV under the highest, and with nitrogen can put it further. Its conduction edge passes over up to as many empty levels that are spread over fewer than ten atoms.", "run_times": ["r²SCAN and HSE06 on the channel's crystal (8 atoms): 8 s on 16 vCPUs (Intel Xeon).", "melt, quench and vibrations of the glass with PET-MAD, 6 runs (100 atoms): 643 to 2,662 s each on 4 vCPUs (AMD EPYC, Intel Xeon).", "r²SCAN relaxation of the glass in the DFT code, 6 runs (100 atoms): 148 to 822 s each on 16 vCPUs (AMD EPYC, Intel Xeon).", "levels of the glass in the DFT code, once with HSE06 and twice with dielectric-dependent PBE0, 6 runs (100 atoms): 433 to 948 s each on 16 vCPUs (AMD EPYC, Intel Xeon).", "melt and quench of the insulator on the channel with PET-MAD, 10 runs (270 atoms): 954 to 1,884 s each on 16 vCPUs (AMD EPYC).", "r²SCAN relaxation of the stack in the DFT code, 10 runs (366 atoms): 256 to 1,182 s each on 16 vCPUs (AMD EPYC, Intel Xeon)."]}